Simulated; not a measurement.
{"series": "Exchange of X in FeX2 with H2O, in the gas", "what_changes": "the ligand X", "about": "These values are gathered from the members' own records, and the series may have further members that aren't given here. A pair of members is compared in the methods that have both. The methods disagree on it if two put it in opposite orders, each by more than any stated margin, and it's otherwise too close to tell if one is within that margin. Signs are counted likewise. A percentage is null where the mean size is within the margin. Agreement between methods doesn't show that they're right.", "quantities": [{"quantity": "the reaction's enthalpy at 298 K, in kJ/mol", "methods_and_checks": ["Single points, in Gaussian bases, on PBE0-D3(BJ) structures, with shared vibrational and spin–orbit terms. CCSD(T) is in a triple-zeta basis, with MP2's correction to quadruple zeta. A member may never have been made. The check that follows covers only the members that are marked as within it. On 30 measured exchange enthalpies (nearly all the mean, per ligand, of replacing all of a centre's halides, methyls or hydrides with HF or water), ωB97M-V is off by a mean of 5 kJ/mol (11%), and passes the marks that were set beforehand."], "members": [{"member": "FeCp2 (X = Cp)", "note": "ωB97M-V's reaction energy is 73 kJ/mol below CCSD(T)'s 203 (both electronic), so the main value is unsure. CCSD(T) is unsure for FeCp2, whose T1 diagnostic is 0.045. Its own record has more doubts.", "ωB97M-V": 118.8, "PBE0-D3(BJ)": 104.2, "r²SCAN-D4": 170.3, "ωB97M(2)": 325.5, "CCSD(T)": 191.7}, {"member": "Fe(acac)2 (X = acac, acetylacetonato)", "ωB97M-V": 97.6, "PBE0-D3(BJ)": 101.3, "r²SCAN-D4": 107.8, "ωB97M(2)": 101.7}, {"member": "Fe(hfac)2 (X = hfac, hexafluoroacetylacetonato)", "ωB97M-V": 117.1, "PBE0-D3(BJ)": 118.4, "r²SCAN-D4": 124.7, "ωB97M(2)": 119.6}, {"member": "Fe(Me-amd)2 (X = Me-amd, N,N'-dimethylacetamidinato)", "note": "The methods disagree on the spin of Fe(Me-amd)2: the triplet is lower in ωB97M(2). Every value is for the quintet.", "ωB97M-V": 31.7, "PBE0-D3(BJ)": 32.9, "r²SCAN-D4": 26.8, "ωB97M(2)": 37.9}, {"member": "Fe(iPr-amd)2 (X = iPr-amd, N,N'-diisopropylacetamidinato)", "ωB97M-V": 45.6, "PBE0-D3(BJ)": 46.2, "r²SCAN-D4": 41.0, "ωB97M(2)": 51.6}, {"member": "Fe(dmap)2 (X = dmap, 1-dimethylamino-2-propoxo)", "note": "The methods disagree on the spin of Fe(dmap)2: the triplet is lower in ωB97M(2). Every value is for the quintet.", "ωB97M-V": 59.8, "PBE0-D3(BJ)": 55.5, "r²SCAN-D4": 57.0, "ωB97M(2)": 62.2}], "agreement": {"margin": 4.0, "all methods": {"on_each_member's_sign": {"agree": 6, "disagree": 0}, "on_each_pair's_order": {"agree": 13, "disagree": 1, "too_close_to_tell": 1}}, "PBE0-D3(BJ) against ωB97M-V": {"on_each_member's_sign": {"agree": 6, "disagree": 0}, "on_each_pair's_order": {"agree": 13, "disagree": 0, "too_close_to_tell": 2}, "mean_difference": -2.02, "mean_absolute_difference_as_percent_of_the_mean_size": 5.5, "mean_absolute_difference_in_changes_between_members_as_percent_of_their_mean_size": 15.8}, "r²SCAN-D4 against ωB97M-V": {"on_each_member's_sign": {"agree": 6, "disagree": 0}, "on_each_pair's_order": {"agree": 14, "disagree": 0, "too_close_to_tell": 1}, "mean_difference": 9.5, "mean_absolute_difference_as_percent_of_the_mean_size": 17.3, "mean_absolute_difference_in_changes_between_members_as_percent_of_their_mean_size": 49.0}, "ωB97M(2) against ωB97M-V": {"on_each_member's_sign": {"agree": 6, "disagree": 0}, "on_each_pair's_order": {"agree": 14, "disagree": 0, "too_close_to_tell": 1}, "mean_difference": 38.0, "mean_absolute_difference_as_percent_of_the_mean_size": 48.4, "mean_absolute_difference_in_changes_between_members_as_percent_of_their_mean_size": 150.4}}}, {"quantity": "the saddle point's enthalpy over the separate reactants at 298 K, in kJ/mol", "methods_and_checks": ["Single points, in Gaussian bases, on PBE0-D3(BJ) structures, with shared vibrational and spin–orbit terms. CCSD(T) is in a triple-zeta basis, with MP2's correction to quadruple zeta. A member may never have been made. The check that follows covers only the members that are marked as within it. A check on 9 measured activation energies (of β-hydride elimination from alkyls of B, Al and Ga, and of the decay of SiH4, Si2H6 and GeH4) missed its marks, as only 5 gave a saddle in PBE0. With ωB97M-V added for such saddles, 9 of the same cases give one, and ωB97M-V is off by a mean of 10 kJ/mol (6.3%), and most on Si2H6, whose saddle lies under its products. Its changes between like molecules are 83% off, and too few are clear for a verdict. Any complex of the two reactants isn't calculated here. Where a Lewis acid meets a base such as NH3 or H2O, the barrier from their complex can be higher by 100 kJ/mol or more."], "members": [{"member": "FeCp2 (X = Cp)", "note": "The saddle is a singlet, and leads to products of that spin or to their complex. Reaching the quintet product needs a change of spin, and a saddle in that spin may lie lower. ωB97M-V's reaction energy is 73 kJ/mol below CCSD(T)'s 203 (both electronic), so the main value is unsure. In ωB97M-V, the saddle is a mixture of spins (⟨S²⟩ is 0.78, against 0.00 for a pure singlet), and its energy isn't corrected for that. CCSD(T) is unsure for FeCp2, whose T1 diagnostic is 0.045. CCSD(T) is unsure for the saddle, whose T1 diagnostic is 0.061. Its own record has more doubts.", "ωB97M-V": 197.1, "PBE0-D3(BJ)": 182.4, "r²SCAN-D4": 181.7, "ωB97M(2)": 322.3, "CCSD(T)": 258.0}, {"member": "Fe(acac)2 (X = acac, acetylacetonato)", "note": "PBE0-D3(BJ) gave no saddle here that could be followed down to both sides, so for this barrier the structures and vibrations of the saddle and the reactants are ωB97M-V's. In enthalpy the saddle lies below the separate products, so parting those takes more than this barrier.", "ωB97M-V": 20.5, "PBE0-D3(BJ)": 18.6, "r²SCAN-D4": 19.0, "ωB97M(2)": 25.7}, {"member": "Fe(dmap)2 (X = dmap, 1-dimethylamino-2-propoxo)", "note": "The saddle lies below the separate reactants, which first bind to each other. In enthalpy the saddle lies below the separate products, so parting those takes more than this barrier. The methods disagree on the spin of Fe(dmap)2: the triplet is lower in ωB97M(2). Every value is for the quintet.", "ωB97M-V": -31.6, "PBE0-D3(BJ)": -30.3, "r²SCAN-D4": -27.9, "ωB97M(2)": -26.7}], "agreement": {"margin": 4.0, "all methods": {"on_each_member's_sign": {"agree": 3, "disagree": 0}, "on_each_pair's_order": {"agree": 3, "disagree": 0}}, "PBE0-D3(BJ) against ωB97M-V": {"on_each_member's_sign": {"agree": 3, "disagree": 0}, "on_each_pair's_order": {"agree": 3, "disagree": 0}, "mean_difference": -5.1, "mean_absolute_difference_as_percent_of_the_mean_size": 7.2, "mean_absolute_difference_in_changes_between_members_as_percent_of_their_mean_size": 7.0}, "r²SCAN-D4 against ωB97M-V": {"on_each_member's_sign": {"agree": 3, "disagree": 0}, "on_each_pair's_order": {"agree": 3, "disagree": 0}, "mean_difference": -4.4, "mean_absolute_difference_as_percent_of_the_mean_size": 8.3, "mean_absolute_difference_in_changes_between_members_as_percent_of_their_mean_size": 8.4}, "ωB97M(2) against ωB97M-V": {"on_each_member's_sign": {"agree": 3, "disagree": 0}, "on_each_pair's_order": {"agree": 3, "disagree": 0}, "mean_difference": 45.1, "mean_absolute_difference_as_percent_of_the_mean_size": 54.3, "mean_absolute_difference_in_changes_between_members_as_percent_of_their_mean_size": 52.6}}}]}